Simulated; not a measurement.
{"formula": "TlBiS2", "space_group": "R-3m", "property": "the gap and the moments in a hybrid functional", "method": {"name": "a hybrid functional, starting from the crystal as relaxed in r²SCAN+rVV10", "program": "dft", "settings": {"hybrid": "r2SCANh"}, "run_in": "r²SCANh", "as_run": ["The DFT code calculated the crystal as relaxed in r²SCAN+rVV10, with no atom moved, in r²SCANh, which has 10% exact exchange at every range, with the rest of exchange and correlation from r²SCAN."], "in_general": "Bands and any moments are made self-consistent in the hybrid from the ground state's magnetic order, with atoms held and without spin–orbit coupling. The less a crystal screens, the more exact exchange it needs. In our tests against 125 nonmagnetic solids' measured gaps, HSE06 was mostly nearer where PBE0 gave under 5 eV, which averaged 0.5 too wide. PBE0 was nearer above. Beyond 6.5 eV both fell short. The DFT code gives the levels and the moments, and our own scripts find the band edges among them.", "caveats": ["Spin–orbit coupling, which is left out, may narrow or close this gap. In our tests on 266 insulators with bismuth, pooled over methods from PBE and r²SCAN to hybrids and G₀W₀, it took 0.45 eV off the gap in the median, and up to 1.7."]}, "notes": ["The DFT code calculated the crystal as relaxed in r²SCAN+rVV10, with no atom moved, in r²SCANh, which has 10% exact exchange at every range, with the rest of exchange and correlation from r²SCAN."], "values": {"band_gap_by_r²SCANh_in_eV": 1.0}, "structure": {"cell": {"a": 4.095, "c": 22.098}, "sites": [["Tl", "3a", 0, 0, 0], ["Bi", "3b", 0, 0, 0.5], ["S", "6c", 0, 0, 0.2376]], "relaxed_in": "r²SCAN+rVV10", "starting_structure": "a measured one from the Crystallography Open Database"}, "notes_on_the_results": {"notes": ["Band gap (r²SCANh): 1.00 eV, direct, at Γ. Spin–orbit coupling, which is left out, may narrow or close this gap. In our tests on 266 insulators with bismuth, pooled over methods from PBE and r²SCAN to hybrids and G₀W₀, it took 0.45 eV off the gap in the median, and up to 1.7. r²SCAN+rVV10's own gap is 0.60 eV, and direct."]}, "run_times": {"this_calculation": ["r²SCANh single point (4 atoms, 196 k-points): 6 s on 16 vCPUs (AMD EPYC).", "r²SCANh single point with band energies (4 atoms, 196 k-points, bands at 1 k-point): 11 s on 16 vCPUs (AMD EPYC).", "Together these used 4.5 vCPU-minutes."]}}